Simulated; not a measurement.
{"formula": "MgBeSn2As4", "space_group": "I-4", "property": "Seebeck coefficient against doping and temperature", "of": {"carriers": "holes"}, "method": {"name": "Boltzmann equation at a constant relaxation time, on r²SCAN's bands with spin–orbit coupling and without rVV10", "program": "The DFT code and BoltzTraP2 26.3.1", "known_error": "In our tests on 18 doped crystals with gaps under 1 eV in r²SCAN, it missed 76 measured coefficients by 24 μV/K in the median, and nine in ten by under 100."}, "notes": ["BoltzTraP2 interpolated the bands from 288 k-points that symmetry leaves distinct, and misses further points near the edges by about 1 meV.", "Each mass is that of one parabolic band with as many holes and the same conductivity or Seebeck coefficient. Those are of the holes alone, and count the undoped crystal's own among them.", "The values without an axis are for grains of all orientations side by side.", "While one sign of carrier conducts, the coefficient depends on how the relaxation time changes with energy, and not on its length. The second set of values has scattering in proportion to the density of states, which in doped crystals missed measurements by more, nearly always falling short, and sometimes had the wrong sign.", "Doping only moves the Fermi level in the static crystal's bands, which is crude at 10²¹ per cm³. Phonon drag and polarons are left out, and whether the crystal can be so doped or so heated isn't calculated.", "The remaining notes are on the crystal's structure and ground state.", "With spin–orbit coupling a gap in r²SCAN+rVV10 is usually too narrow, so it needn't be nearer the real one than the gap without."], "caution": "Some of these results are doubtful; see the notes after them.", "structure": {"cell": {"a": 5.787, "c": 11.729}, "sites": [["Mg", "2a", 0, 0, 0], ["Be", "2c", 0, 0.5, 0.25], ["Sn", "2b", 0, 0, 0.5], ["Sn", "2d", 0, 0.5, 0.75], ["As", "8g", 0.2217, 0.273, 0.1341]], "relaxed_in": "r²SCAN+rVV10", "starting_structure": "a calculated one from the Open Quantum Materials Database"}, "values": {"net_doping_per_cm3": [1e+18, 1e+19, 1e+20, 1e+21], "seebeck_coefficient_microvolt_per_K": {"300 K": [433, 253, 114, 43], "600 K": [569, 374, 198, 83], "900 K": [480, 446, 261, 117]}, "seebeck_coefficient_with_scattering_by_density_of_states_microvolt_per_K": {"300 K": [297, 136, 57, 19], "600 K": [448, 260, 113, 37], "900 K": [256, 334, 165, 55]}, "seebeck_coefficient_by_axis_microvolt_per_K": {"a": {"300 K": [426, 249, 113, 43], "600 K": [566, 372, 197, 83], "900 K": [452, 444, 260, 117]}, "c": {"300 K": [449, 263, 115, 44], "600 K": [575, 379, 201, 83], "900 K": [546, 450, 264, 116]}}, "conductivity_over_relaxation_time_1e18_per_ohm_m_s": {"300 K": [0.061, 0.58, 5.3, 45], "600 K": [0.053, 0.53, 5.1, 45], "900 K": [0.06, 0.5, 4.8, 44]}, "conductivity_over_relaxation_time_by_axis_1e18_per_ohm_m_s": {"a": {"300 K": [0.066, 0.62, 5.6, 46], "600 K": [0.056, 0.56, 5.3, 46], "900 K": [0.063, 0.52, 5.0, 45]}, "c": {"300 K": [0.051, 0.51, 4.9, 43], "600 K": [0.048, 0.48, 4.7, 42], "900 K": [0.053, 0.46, 4.5, 41]}}, "undoped_seebeck_coefficient_microvolt_per_K": {"600 K": -303, "900 K": -179}, "undoped_seebeck_coefficient_with_scattering_by_density_of_states_microvolt_per_K": {"600 K": -496, "900 K": -347}, "undoped_seebeck_coefficient_by_axis_microvolt_per_K": {"a": {"600 K": -359, "900 K": -237}, "c": {"600 K": -122, "900 K": 21}}, "undoped_conductivity_over_relaxation_time_1e18_per_ohm_m_s": {"600 K": 0.0013, "900 K": 0.04}, "undoped_conductivity_over_relaxation_time_by_axis_1e18_per_ohm_m_s": {"a": {"600 K": 0.0015, "900 K": 0.046}, "c": {"600 K": 0.0009, "900 K": 0.027}}, "undoped_carriers_of_each_sign_per_cm3": {"600 K": 7500000000000000.0, "900 K": 2.8e+17}, "fermi_level_below_the_valence_band_top_eV": {"300 K": [-0.05, 0.02, 0.11, 0.35], "600 K": [-0.18, -0.06, 0.08, 0.34], "900 K": [-0.34, -0.16, 0.03, 0.32]}, "conductivity_mass_in_electron_masses": {"300 K": [0.46, 0.48, 0.53, 0.63], "600 K": [0.53, 0.53, 0.56, 0.63], "900 K": [0.57, 0.57, 0.58, 0.65]}, "seebeck_mass_in_electron_masses": {"300 K": [0.62, 0.7, 0.91, 1.5], "600 K": [0.9, 0.91, 1.0, 1.4], "900 K": [1.1, 1.1, 1.2, 1.4]}, "highest_power_factor_over_relaxation_time_1e10_W_per_m_K2_s": {"300 K": 8.4, "600 K": 31, "900 K": 59}, "doping_at_that_power_factor_per_cm3": {"300 K": 1e+21, "600 K": 1e+21, "900 K": 1e+21}, "seebeck_coefficient_at_that_power_factor_microvolt_per_K": {"300 K": 43, "600 K": 83, "900 K": 117}, "with_a_coefficient_of_at_least_100_microvolt_per_K": {"highest_power_factor_over_relaxation_time_1e10_W_per_m_K2_s": {"300 K": 7.0, "600 K": 29}, "doping_at_that_power_factor_per_cm3": {"300 K": 1e+20, "600 K": 6e+20}, "seebeck_coefficient_at_that_power_factor_microvolt_per_K": {"300 K": 101, "600 K": 100}}, "gap_of_these_bands_eV": 0.84}, "ground_state": {"method": "r²SCAN+rVV10", "program": "dft", "energy_above_hull_meV_per_atom": 23, "magnetic_order": "none"}, "notes_on_the_results": {"notes": ["The undoped crystal's own electrons and holes change the coefficient by 10 μV/K or more up to 10¹⁸ per cm³ at 900 K, and the second set's often at heavier doping and lower temperature too. Those values hang on the gap, and on giving electrons and holes the same relaxation time. r²SCAN usually makes a gap too narrow. HSE06 gives these bands a gap of 1.20 eV.", "The bands have a gap of 0.84 eV, against a gap of 0.94 eV without spin–orbit coupling.", "Within 0.3 eV of their top, the valence bands have maxima at Γ (one valley) and at Γ (one valley, 0.06 eV lower).", "The undoped values hang on the gap, and the coefficient above all on the assumption that electrons and holes have the same relaxation time. At 600 K they hold only for a perfect crystal, since a real one's defects can outnumber so few carriers. At 300 K the gap is too wide for the sums to give them.", "The highest power factor is sought among the dopings of 10¹⁷ to 10²¹ per cm³ that give the coefficient the carriers' own sign, and leave the Fermi level within 0.5 eV of the gap. At 300, 600 and 900 K it is still rising at one of those limits. At 300 and 600 K its coefficient is under 100 μV/K in size, so the carriers' own conduction of heat would leave a poor thermoelectric.", "The remaining notes are on the crystal's structure and ground state.", "At its size, the gap in r²SCAN+rVV10 is typically 20 to 40% too narrow, by our tests, and can be under half the real one."]}, "run_times": {"this_property": ["r²SCAN single point, 2 runs (8 atoms): 7 s (200 k-points) and 8 s (4×4×4 k-mesh) on 4 vCPUs.", "r²SCAN single point with band energies, 2 runs (8 atoms, 128 k-points): 10 s (bands at 8 k-points) and 16 s (bands at 97 k-points) on 4 vCPUs.", "r²SCAN+SOC single point with band energies, 4 runs (8 atoms, 5×5×5 k-mesh): from 18 s (bands at 20 k-points) to 83 s (bands at 134 k-points) on 16 vCPUs (AMD EPYC), summing to 2.9 min.", "BoltzTraP2, band interpolation and Boltzmann transport (8 atoms, 14 bands, 288 irreducible k-points): 21 s on 4 vCPUs (AMD EPYC).", "BoltzTraP2, band interpolation and search for valleys (8 atoms, 14 bands, 288 irreducible k-points): 16 s on 4 vCPUs (AMD EPYC).", "Together these used 52 vCPU-minutes."]}}